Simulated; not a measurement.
{"formula": "BaAg4Br6", "space_group": "I-42m", "property": "Bader charges", "method": {"name": "r²SCAN+rVV10, with Bader's analysis of the density", "program": "our DFT code", "known_error": "In our tests on over 100 crystals, our DFT code's and VASP's mean charges of an element differed by 0.01 e in the median, and by about 0.3 e at most, in perchlorates, where our DFT code's match a calculation with all the electrons."}, "notes": ["Sites are numbered by element in the order of the structure's list, and are given only where an element's atoms differ by 0.05 e or more.", "A Bader charge is not an oxidation state: in a salt it's usually smaller, and in an alloy it also counts how the atoms share the space.", "Our own script averages the atoms' charges, and gives any maximum of the density on a bond between two like atoms of a non-metal or metalloid to those atoms.", "The remaining notes are on the crystal's structure and ground state.", "r²SCAN+rVV10 puts Cu's and Ag's filled d levels too high, so such a compound's gap is typically 1 to 2 eV too narrow, and can close."], "structure": {"cell": {"a": 5.557, "c": 21.428}, "sites": [["Ag", "8i", 0.181, 0.181, 0.3304], ["Ba", "2a", 0, 0, 0], ["Br", "4e", 0, 0, 0.2271], ["Br", "8h", 0, 0.5, 0.0868]], "relaxed_in": "r²SCAN+rVV10", "starting_structure": "a calculated one from the Alexandria database"}, "values": {"mean_charges_e": {"Ag": 0.47, "Ba": 1.59, "Br": -0.58}, "charges_of_unlike_sites_e": {"Br1": -0.47, "Br2": -0.63}, "mean_basin_volumes_Å3": {"Ag": 22.3, "Ba": 28.1, "Br": 34.5}}, "ground_state": {"method": "r²SCAN+rVV10", "program": "our DFT code", "energy_above_hull_meV_per_atom": 60, "magnetic_order": "none"}, "run_times": {"this_property": ["Our DFT code, r²SCAN+rVV10 single point with Bader charges (11 atoms, 147 k-points): 35 s on 4 vCPUs (Intel Xeon)."]}}